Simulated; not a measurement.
{"formula": "Y2O3", "space_group": "Pnma", "property": "point defect", "of": {"defect": "S on O's site", "site": ["O", "4c", 0.0255, 0.25, 0.3916]}, "method": {"name": "HSE06 supercell at one k-point, with the atoms held where r²SCAN left them after a search in PBEsol, and corrected for its size", "program": "VASP 6.6.1, with our DFT code for the band gap and the permittivities, and pydefect 0.10.1 for the correction", "known_error": "This sort of defect wasn't checked systematically, but donors' levels deeper than 0.1 eV were 0.3 eV from measured ones on average, and anion vacancies' 0.5 eV."}, "notes": ["VASP then ran HSE06 on six of the defect's structures and on the perfect cell, with the atoms held. Those are the states that were stable in r²SCAN or might become so, and the hybrid hasn't tested any other charge. The valence-band top is the perfect cell's highest level, moved by r²SCAN's step from its k-point to the true top, and the gap of 4.3 eV is HSE06's by our DFT code.", "No charge more positive than +4 was calculated, though it may reach one, so a level may be missing. An electron that might trap itself beside it wasn't sought. Only the nearest neighbours are listed, so longer bonds may be left out.", "The remaining notes are on the crystal's structure and ground state.", "The gap in r²SCAN is typically 20 to 30% too narrow, by our tests."], "caution": "Some of these results are doubtful; see the notes after them.", "values": {"host_band_gap_eV": 4.28, "stable_charges": [4, 2, 0], "further_charges_may_be_stable": true, "transition_levels": [{"charges": "+4/+2", "above_valence_band_eV": 1.19, "below_conduction_band_eV": 3.09}, {"charges": "+2/0", "above_valence_band_eV": 1.39, "below_conduction_band_eV": 2.89}]}, "structure": {"cell": {"a": 5.975, "b": 3.315, "c": 12.926}, "sites": [["Y", "4c", 0.1822, 0.25, 0.198], ["Y", "4c", 0.2594, 0.25, 0.9492], ["O", "4c", 0.0255, 0.25, 0.3916], ["O", "4c", 0.1287, 0.25, 0.7806], ["O", "4c", 0.3614, 0.25, 0.5631]], "relaxed_in": "r²SCAN", "starting_structure": "a calculated one from the Materials Cloud three-dimensional crystals database, as copied in the data set Massive Atomic Diversity"}, "ground_state": {"method": "r²SCAN", "program": "our DFT code", "energy_above_hull_meV_per_atom": 101, "magnetic_order": "none"}, "notes_on_the_results": {"notes": ["Charges from +4 to −2 were calculated, in a supercell of 120 atoms whose images lie 11.6 Å apart. There, at one mean-value k-point, away from Γ, VASP relaxed 26 defect structures with PBEsol, and then, with r²SCAN, the best at each charge that the defect held. A relaxation stops, often at its first step in the second functional, once it is predicted to gain under 4 meV more in the first or 8 meV in the second, and that gain is counted. One that runs out of steps may have up to 50 meV left. The size correction (after Kumagai and Oba) uses a static permittivity of 20 to 31 by axis. Of three sites it is on the one that is lowest at a charge of 0, by 0.15 and 0.21 eV in PBEsol. Its other charges were started only there, and on another site its levels may differ.", "As the Fermi level rises through the gap, the defect's charge goes from +4 to +2, then 0. (+4/+2) lies 1.19 eV above the valence-band top and 3.09 eV below the conduction-band bottom. It takes more than one electron at once (negative U), and there the charge +3 lies 0.96 eV higher. (+2/0) lies 1.39 eV above the valence-band top and 2.89 eV below the conduction-band bottom. It takes more than one electron at once (negative U), and there the charge +1 lies 0.55 eV higher. No negative state was found to be stable in the gap.", "Counting from the valence-band top, the study from r²SCAN's energies, in the same gap, has (+4/+2) at 1.12 eV; (+2/0) at 1.33 eV.", "At a charge of 0, it has 5 Y at 2.52 to 2.69 Å and 4 O at 2.94 Å, where O had 5 Y at 2.23 to 2.67 Å and 4 O at 2.91 Å. At a charge of +2, it has 1 O at 1.71 Å and 3 Y at 2.55 to 2.87 Å, where O had 5 Y at 2.23 to 2.67 Å (of which 2 Y are now 2.56 to 2.78 Å away), and lies 0.4 Å off the site, and one O atom has moved 0.8 Å towards the defect's site. At a charge of +4, it has 2 O at 1.61 Å and 1 Y at 2.53 Å, where O had 5 Y at 2.23 to 2.67 Å (of which 4 Y are now 2.58 to 3.46 Å away), and lies 1.1 Å off the site.", "At a charge of +4, HSE06 leaves a force of 0.9 eV/Å, net of any in the perfect cell, on an atom, so that state might gain up to some tenths of an eV by relaxing.", "HSE06 often makes so wide a gap too narrow, by a few tenths of an eV or, in the widest, by over 2 eV, so levels may lie further from one edge or both than is given, and one just inside the true gap may be missed.", "The remaining notes are on the crystal's structure and ground state.", "The crystal lies 101 meV per atom above another structure of this formula, a measured one (COD 1513300) in space group Ia-3."]}, "run_times": {"this_property": ["Our DFT code, r²SCAN single point (20 atoms, 36 k-points): 11 s on 4 vCPUs (AMD EPYC).", "Our DFT code, HSE06 single point with band energies (20 atoms, 24 k-points, bands at 2 k-points): 54 s on 16 vCPUs (AMD EPYC).", "Our DFT code, r²SCAN single point with band energies (20 atoms, 135 k-points, bands at 4 k-points): 18 s on 4 vCPUs (AMD EPYC).", "Our DFT code, r²SCAN DFPT Γ-point phonons, permittivity and Born charges with their ground state (20 atoms, 36 k-points, further k-points of its own for the field's response): 48 s on 16 vCPUs (AMD EPYC).", "pydefect, finite-size charge corrections, 37 runs: 2 to 10 s each on 4 vCPUs (AMD EPYC), summing to 1.8 min.", "Its runs, timed or not, include those on the perfect crystal, and the semilocal search for the defect's structures."]}}